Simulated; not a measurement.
{"step": "Cu(C2H4)* → Cu* + C2H4*", "face": "θ-CuAl₂(101)", "about": "Part of a network of reactions for the thermal atomic layer deposition of CuAl2 on itself. The slab was cut from the crystal at rev-vdW-DF2's lattice (a = 6.044, c = 4.870 Å), and is 6.3 Å thick, with its lowest 42% of atoms held and Al and Cu outermost. In rev-vdW-DF2 its surface energy is 20% above that of the lowest face that was tried, (001), at chemical potentials midway between those of the film's equilibria with its two neighbouring solids. In rev-vdW-DF2's tests of this slab with Cl, CO and an adatom, a finer k-mesh than the energies' moved an energy of adsorption by up to 0.03 eV (2.5%), a wider cell (where the site was the same) by 0.01 eV (1.1%), and more held layers by 0.11 eV (10.4%), where the percentages are of those energies' mean size. By rev-vdW-DF2's static energies this ending would take up more Al even at the film's Al-poor limit, so a lone fragment here binds to a face that would probably be partly covered. The film is taken to be this form of the crystal, though it may grow in another, or be amorphous.", "method": "Plane-wave PAW DFT in our DFT code. rev-vdW-DF2 made the structures and vibrations, from starts that learned potentials proposed, and r²SCAN+rVV10, optB88-vdW and RPBE are single points on those structures. optB88-vdW is close kin to rev-vdW-DF2, so their agreement shows little, and RPBE has no dispersion, so it binds large fragments too weakly. A star marks what is adsorbed. Each fragment is alone in its cell on a clean face, where a film that grows is crowded and rough. Energies are electronic, with no zero-point energy unless they say so. The slab is Al48Cu24, with its lowest 30 atoms held, in a cell of 1.41 nm² by 22.5 Å, with a dipole correction. Its k-mesh is 2×2 shifted for structures and 3×3 shifted for energies, which are extrapolated from a Gaussian smearing of 0.2 eV. Each energy had a search for lower electronic states. rev-vdW-DF2's also tested for a magnet, and the other methods have spin only where it found one. Wavenumbers are with the slab held still, so by the reduced mass the stretch of a bond to one of its atoms is too low, by up to about half where that atom is much the lighter. Reactants and products are each at their lowest found, and apart, from runs that aren't among those timed here. Atoms count as bonded within 1.22 times the sum of their covalent radii plus 0.1 Å, and hollows of different stacking aren't told apart.", "search": "The learned potential PET-MAD began 32 scans, and refined the lowest, which it also tried at 24 other places. Another learned potential climbed from 32 copies of the lowest tops. DFT tried 3 of the lowest paths, and a lower one may exist. Moves between sites and conformers are taken to be faster than the step. One calculator jumped between all these structures, which is the likely cause of any warning on its trajectory's energy.", "known_errors": ["Against 15 barriers of small molecules on Ru, Rh, Ir and NiAl, derived from measurements (three are those of functionals that match molecular beams, one of them RPBE), the mean absolute error was 0.41 eV (46% of the mean size) in rev-vdW-DF2, 0.50 (55%) in r²SCAN+rVV10, 0.35 (39%) in optB88-vdW and 0.16 (18%) in RPBE. On average rev-vdW-DF2 put the 7 from the gas 0.56 eV (77%) too low, the 5 splittings on the surface 0.29 eV (31%) too low and the 3 recombinations 0.28 eV (22%) too high. In rev-vdW-DF2, 29 differences between them of over 0.2 eV (0.87 on average) were 58% off, and 86% had the right sign. So rev-vdW-DF2 missed our pass mark (0.2 eV and 25%, with differences under 50% off and 85% right in sign). RPBE met it. Trends between faces are barely tested. No measured case had a halogen, a precursor or a large ligand, or was on Mo or a silicide.", "In all 26 whole reactions that were checked against tabulated enthalpies (of metal halides, carbonyls and RuO₄), all four methods put the way from the gaseous precursor to the film too far uphill, by a mean 1.6 to 1.9 eV a molecule (47% to 57% of the mean size). Their spread doesn't show this error, and how it's shared among the steps is unknown.", "A random 162 steps were searched again on PET-MAD alone, about three times as hard and from another seed. In rev-vdW-DF2 its top was over 0.1 eV lower (about 14% of a typical barrier) in 24, and that much higher in 11. Only 10 of the lower ones were converged saddles that lead to the products, and those were at most 0.5 eV lower.", "As a test of the program alone, VASP made r²SCAN+rVV10 single points on the same structures for 1099 steps of smaller fragments without spin. Its barriers differed from our DFT code's by a mean 0.004 eV (0.6% of their mean size), and by at most 0.03."], "outcome": "The top is a saddle that was converged on DFT's forces, with a negative curvature along its mode. DFT relaxations from its two sides gave the structures before and after it. Those could stop at 0.05 eV/Å, so either may be a shelf and no true minimum.", "top_above_the_reactants_eV": {"rev-vdW-DF2": 0.48, "r²SCAN+rVV10": 0.52, "optB88-vdW": 0.48, "RPBE": 0.6, "range": "0.12 eV, 23% of their mean size (0.04 eV without RPBE)"}, "reaction_energy_eV": {"rev-vdW-DF2": 0.06, "r²SCAN+rVV10": 0.11, "optB88-vdW": 0.0, "RPBE": 0.16, "range": "0.16 eV, of values near zero (0.11 eV without RPBE)", "signs": "too near zero to tell"}, "rates": {"about": "By transition-state theory, at kT/h over the highest in free energy of the top and the two sides, with no tunnelling, diffusion or count of equivalent paths. Where two fragments meet, a constant is per site, and is to be multiplied by both coverages. The adsorbate's atoms vibrate harmonically on a rigid slab, with imaginary modes and those under 50 cm⁻¹ raised to that, which understates the entropy of what is loosely bound.", "°C": [200, 300, 400], "forward": {"rev-vdW-DF2_zero_point_change_to_the_top_eV": -0.06, "rev-vdW-DF2_prefactor_over_the_top_at_300_°C_per_s": "5.0e+11", "log10_rate_constant_per_s": {"rev-vdW-DF2": [7.2, 7.9, 8.5], "r²SCAN+rVV10": [6.7, 7.6, 8.2], "optB88-vdW": [7.2, 8.0, 8.5], "RPBE": [6.0, 7.0, 7.7], "range": [1.2, 1.0, 0.8], "range_without_RPBE": [0.5, 0.4, 0.3]}}, "backward": {"rev-vdW-DF2_zero_point_change_to_the_top_eV": -0.01, "rev-vdW-DF2_prefactor_over_the_top_at_300_°C_per_s": "4.7e+12", "log10_rate_constant_per_s": {"rev-vdW-DF2": [8.3, 9.1, 9.6], "r²SCAN+rVV10": [8.4, 9.2, 9.7], "optB88-vdW": [7.6, 8.5, 9.2], "RPBE": [8.2, 9.0, 9.6], "range": [0.8, 0.7, 0.5], "range_without_RPBE": [0.8, 0.7, 0.5]}}}, "in_rev-vdW-DF2": {"apart": {"Cu(C2H4)*": "Cu to 5 Al and 1 Cu", "Cu*": "Cu to 5 Al and 1 Cu", "C2H4*": "C to 1 Al (×2)"}, "along_the_path": {"before": {"eV_against_the_top_on_the_structures_mesh": -0.42, "parting_Cu1–C2_Å": 2.08, "bonded": "Cu to 5 Al and 1 Cu; C to 1 Al; C to 1 Al and 1 Cu"}, "top": {"eV_against_the_top_on_the_structures_mesh": 0.0, "parting_Cu1–C2_Å": 3.0, "bonded": "Cu to 5 Al and 1 Cu; C to 1 Al; C to 1 Cu"}, "after": {"eV_against_the_top_on_the_structures_mesh": -0.06, "parting_Cu1–C2_Å": 3.7, "bonded": "Cu to 5 Al and 1 Cu; C to 1 Al; C to 1 Cu"}}, "at_the_top": {"bonds_to_the_slab_Å": {"Cu1–Al(s)": [2.36, 2.54, 2.54, 2.59, 2.65], "Cu1–Cu(s)": [2.52], "C2–Al(s)": [2.05], "C5–Cu(s)": [2.07]}, "own_bonds_Å": {"C2–H3": 1.1, "C2–H4": 1.1, "C2–C5": 1.49, "C5–H6": 1.1, "C5–H7": 1.1}, "bader_charge_e": -1.73, "bader_charges_e": {"Cu1": -0.99, "C2": -0.57, "H3": 0.02, "H4": -0.0, "C5": -0.2, "H6": 0.01, "H7": -0.0}, "work_function_eV": {"clean": 4.6, "with_it": 4.46}, "d_band_centre_of_the_bonded_atoms_when_clean_eV": -3.3, "largest_move_of_a_slab_atom_Å": 0.23, "wavenumbers_cm-1": "69i 91 108 126 137 165 330 426 531 591 840 897 976 1012 1182 1357 1393 2917 2955 2971 3027", "structure_Å": "Cu1 0.00 0.00 0.24; C2 -1.53 -1.97 1.91; H3 -2.40 -1.69 2.52; H4 -0.64 -1.43 2.30; C5 -1.29 -3.42 1.70; H6 -0.48 -3.86 2.30; H7 -2.20 -4.03 1.78; Al(s) 0.40 0.42 -2.05; Al(s) -1.68 1.80 -0.55; Al(s) 1.42 -2.04 -0.67; Cu(s) 2.46 0.26 -0.25; Al(s) 1.04 2.31 0.06; Al(s) -2.07 -1.44 0.00; Cu(s) -0.59 -3.71 -0.23"}}, "run_times": ["a search for a fragment's poses with the learned potential PET-MAD (79 atoms): 395 s on 16 vCPUs (Intel Xeon).", "a search for a step's saddles with the learned potential PET-MAD (79 atoms): 1,034 s on 16 vCPUs (Intel Xeon).", "rev-vdW-DF2 search for a saddle and its ends in our DFT code, with the learned potential PET-MAD choosing the steps, 2 runs (79 atoms): 240 to 1,695 s each on 16 vCPUs (Intel Xeon).", "rev-vdW-DF2 relaxation of a slab in our DFT code (72 atoms): 53 s on 16 vCPUs (Intel Xeon).", "rev-vdW-DF2 single point on a slab in our DFT code, with a search for lower electronic states, 3 runs (72 to 79 atoms): 18 to 308 s each on 16 vCPUs (AMD EPYC, Intel Xeon).", "r²SCAN+rVV10 single point on a slab in our DFT code, with a search for lower electronic states, 2 runs (72 to 79 atoms): 152 to 262 s each on 16 vCPUs (Intel Xeon).", "optB88-vdW single point on a slab in our DFT code, with a search for lower electronic states, 2 runs (72 to 79 atoms): 28 to 42 s each on 16 vCPUs (AMD EPYC).", "RPBE single point on a slab in our DFT code, with a search for lower electronic states, 2 runs (72 to 79 atoms): 21 to 144 s each on 16 vCPUs (AMD EPYC, Intel Xeon).", "searches for saddles and their ends with a learned potential, and not DFT (79 atoms): 31 s on one shared H100.", "rev-vdW-DF2 force constants of an adsorbate by finite differences in our DFT code, 2 runs (79 atoms): 231 to 897 s each on 16 vCPUs (AMD EPYC, Intel Xeon)."]}